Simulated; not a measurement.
{"material": "amorphous Si₇₄Zr₂₁B₅ oxide", "family": "silicate glasses and oxynitrides", "design": {"base": "Si", "second": "B", "second_percent": 5, "third": "Zr", "third_percent": 21, "fourth": null, "fourth_percent": 0, "nitrogen": 0}, "nominal_atomic_percent": {"B": 1.68, "O": 66.39, "Si": 24.87, "Zr": 7.06}, "method": "One cell of this glass, which learned potentials quenched from the melt and DFT then relaxed. One cell's values scatter about the glass's. Springs kept the hot anions from pairing. So fast a quench leaves more disorder than a real glass has, and the composition may really crystallise or unmix. VASP then calculated the cells in r²SCAN+rVV10 at one k-point, without spin. A cell counts as relaxed if no force is over 0.15 eV/Å. A learned potential proposes how the ions follow a strain or a field, and directions in which it slides are pinned. That can leave one cell's modulus a fifth too high. The moduli are Voigt's averages, an upper bound. Neighbours are counted within 1.32 times the cation's usual distance to its three nearest anions, and their means are over the cations. The mean bond length averages each kind of bond's median. The formation energy is from the elements' crystals and molecules, whose runs had their own cutoff and k-meshes, with no correction. The electrons' responses are plain r²SCAN's. The spectrum is of independent electrons on a finer mesh, with the empty bands raised by HSE06's shift. Tauc's line is fitted where α is 30,000 to 200,000 per cm, and no gap is given where it ends well below the cells' lowest transitions. The index is at 633 nm, from ε∞ in a finite field, with that spectrum's dispersion.", "check_against_measurements": {"summary": "Against measurements on dense films and bulk glasses of oxides and oxynitrides, this method's mean error, and its root-mean-square error in a change, were: density 1% low and 5% (45 cases); Young's modulus 18% low and 21% (29 cases); index 1% high and 3% (34 cases); dielectric constant κ 3% low and 37% (76 cases); Tauc gap 13% low and 23% (31 cases, and 1 with no value). Over amorphous materials of all sorts, they were 1% high and 2% for 50 bond lengths, and 1% high and 13% for 53 coordination numbers. No formation energy or thermal conductivity was compared.", "properties": {"density": {"bar": "met", "least_change_taken_as_resolved": "12%"}, "Young's modulus": {"bar": "missed, with an error in a change of 21% (23% among films), against a bar of 11% and 64% for predicting no change", "least_change_taken_as_resolved": "26%"}, "refractive index": {"bar": "missed, with an error in a change of 4.1% among films, against a bar of 3.5% and 19% for predicting no change", "least_change_taken_as_resolved": "7%"}, "dielectric constant κ": {"bar": "missed, with an error in a change of 37% (45% among films), against a bar of 15% and 90% for predicting no change", "least_change_taken_as_resolved": "57%"}, "Tauc gap": {"bar": "missed, with an error in a change of 23%, against a bar of 9% and 39% for predicting no change", "least_change_taken_as_resolved": "26%"}, "mean bond length": {"bar": "missed, with an error in a change of 2.7% among films, against a bar of 2% and 22% for predicting no change", "least_change_taken_as_resolved": "4%"}, "mean coordination number": {"bar": "missed, with an error in a change of 13% (15% among films), against a bar of 10% and 69% for predicting no change", "least_change_taken_as_resolved": "17%"}}}, "atoms_in_the_cell": {"B": 2, "O": 67, "Si": 25, "Zr": 7}, "density_g_per_cm3": 2.914, "youngs_modulus_gpa": 79.715, "mean_coordination": 4.265, "mean_bond_length_angstrom": 1.731, "formation_energy_ev_per_atom": -3.056, "static_dielectric_constant": 6.363, "refractive_index": 1.626, "tauc_gap_ev": 6.176, "bulk_modulus_gpa": 48.943, "shear_modulus_gpa": 32.443, "electronic_dielectric_constant": 2.599, "hse06_gap_between_levels_at_gamma_ev": 5.653, "failures": [], "structure_from_the_learned_potential": {"cubic_cell_side_angstrom": 11.177, "positions_angstrom": {"B": [[1.8, 9.407, 8.67], [6.472, 1.771, 0.527]], "O": [[4.292, 5.15, 5.097], [2.089, 0.762, 10.321], [5.02, 7.651, 9.796], [0.886, 2.092, 0.964], [0.043, 4.631, 7.095], [2.632, 8.34, 0.971], [6.568, 0.767, 8.326], [2.687, 6.574, 10.049], [8.16, 4.692, 3.129], [1.294, 8.801, 9.812], [4.078, 9.442, 3.369], [8.569, 2.378, 3.923], [2.575, 8.62, 5.566], [3.126, 1.368, 8.015], [5.516, 2.594, 0.084], [1.045, 9.42, 7.559], [2.992, 10.029, 8.718], [0.72, 10.418, 0.843], [8.229, 7.069, 4.119], [9.701, 0.414, 7.744], [5.277, 8.681, 7.353], [4.642, 0.305, 9.996], [2.757, 0.354, 1.713], [2.404, 4.288, 7.05], [4.75, 5.366, 11.039], [9.157, 4.526, 5.593], [11.046, 8.568, 5.42], [6.547, 9.697, 9.546], [6.831, 6.571, 1.883], [0.814, 6.238, 2.521], [4.305, 6.677, 3.004], [4.638, 5.497, 8.333], [9.615, 2.622, 1.504], [6.88, 3.362, 8.117], [6.936, 0.652, 11.055], [8.882, 2.289, 9.47], [9.636, 8.767, 8.832], [11.083, 4.619, 0.656], [5.312, 4.256, 2.699], [0.326, 7.228, 0.172], [6.729, 3.783, 5.299], [1.377, 6.918, 7.046], [7.388, 7.473, 8.597], [8.133, 8.569, 6.387], [9.481, 6.503, 1.757], [7.097, 2.216, 1.694], [0.315, 3.702, 3.044], [7.05, 9.432, 2.299], [6.71, 6.315, 6.21], [9.575, 9.217, 3.281], [9.792, 10.95, 5.191], [1.179, 5.44, 4.933], [0.817, 10.201, 3.709], [10.295, 0.232, 10.211], [7.592, 4.342, 10.615], [9.101, 9.306, 0.724], [9.613, 6.707, 7.149], [10.681, 2.085, 6.017], [6.072, 8.324, 4.668], [5.196, 2.294, 6.647], [0.284, 2.113, 8.715], [2.575, 1.922, 5.69], [4.369, 11.13, 5.994], [2.774, 4.518, 3.049], [8.785, 0.277, 2.32], [9.024, 4.627, 8.385], [7.957, 1.556, 6.301]], "Si": [[1.544, 0.655, 0.662], [6.206, 0.066, 9.729], [6.038, 8.366, 8.764], [8.081, 3.681, 9.264], [8.529, 1.846, 2.392], [10.1, 1.306, 9.043], [10.965, 6.122, 1.272], [4.22, 5.127, 3.467], [1.396, 5.404, 6.528], [11.087, 3.23, 1.531], [8.589, 9.86, 2.153], [3.829, 1.375, 6.489], [9.516, 0.975, 6.233], [7.347, 7.542, 5.391], [8.189, 6.256, 2.71], [4.284, 6.193, 9.74], [1.882, 7.665, 10.907], [9.654, 5.11, 7.008], [6.72, 1.958, 7.265], [1.287, 4.953, 3.413], [3.228, 0.359, 9.298], [1.18, 8.365, 6.326], [10.592, 9.779, 4.401], [8.74, 7.925, 7.798], [8.118, 3.833, 4.531]], "Zr": [[1.149, 2.617, 7.013], [4.429, 9.233, 5.626], [5.489, 4.793, 6.577], [10.427, 9.514, 10.537], [2.264, 9.778, 2.425], [6.079, 4.384, 0.863], [5.543, 8.17, 2.652]]}}, "structure_relaxed_by_dft": {"cubic_cell_side_angstrom": 11.153, "positions_angstrom": {"B": [[1.805, 9.389, 8.628], [6.456, 1.769, 0.514]], "O": [[4.268, 5.136, 5.096], [2.058, 0.702, 10.281], [5.015, 7.639, 9.79], [0.881, 2.094, 0.94], [0.056, 4.615, 7.067], [2.664, 8.341, 0.975], [6.521, 0.776, 8.304], [2.679, 6.558, 10.037], [8.129, 4.681, 3.112], [1.317, 8.8, 9.787], [4.07, 9.439, 3.37], [8.55, 2.366, 3.906], [2.564, 8.592, 5.538], [3.129, 1.369, 8.007], [5.506, 2.601, 0.062], [1.026, 9.412, 7.53], [3.005, 10.0, 8.65], [0.704, 10.384, 0.863], [8.237, 7.047, 4.121], [9.667, 0.403, 7.747], [5.269, 8.635, 7.327], [4.623, 0.272, 10.004], [2.749, 0.363, 1.706], [2.428, 4.279, 7.066], [4.748, 5.362, 11.047], [9.148, 4.507, 5.565], [11.007, 8.529, 5.402], [6.549, 9.671, 9.503], [6.813, 6.566, 1.883], [0.811, 6.242, 2.534], [4.287, 6.665, 3.003], [4.63, 5.489, 8.331], [9.591, 2.634, 1.486], [6.859, 3.369, 8.107], [6.925, 0.643, 11.028], [8.845, 2.284, 9.457], [9.626, 8.748, 8.808], [11.078, 4.63, 0.646], [5.317, 4.239, 2.715], [0.338, 7.247, 0.187], [6.716, 3.761, 5.302], [1.384, 6.908, 7.051], [7.382, 7.433, 8.577], [8.106, 8.559, 6.368], [9.46, 6.493, 1.749], [7.082, 2.219, 1.684], [0.305, 3.705, 3.034], [7.021, 9.42, 2.298], [6.707, 6.288, 6.199], [9.546, 9.19, 3.27], [9.742, 10.913, 5.191], [1.204, 5.427, 4.934], [0.804, 10.201, 3.723], [10.264, 0.228, 10.215], [7.591, 4.361, 10.597], [9.066, 9.259, 0.714], [9.603, 6.696, 7.113], [10.652, 2.075, 6.017], [6.047, 8.283, 4.626], [5.171, 2.312, 6.634], [0.281, 2.105, 8.715], [2.551, 1.913, 5.674], [4.376, 11.108, 5.997], [2.769, 4.505, 3.021], [8.774, 0.276, 2.292], [9.02, 4.613, 8.354], [7.935, 1.556, 6.294]], "Si": [[1.528, 0.646, 0.655], [6.189, 0.058, 9.704], [6.032, 8.331, 8.74], [8.067, 3.687, 9.243], [8.515, 1.843, 2.374], [10.069, 1.3, 9.043], [10.949, 6.13, 1.273], [4.21, 5.113, 3.466], [1.422, 5.393, 6.53], [11.067, 3.235, 1.516], [8.567, 9.834, 2.14], [3.817, 1.376, 6.474], [9.488, 0.963, 6.233], [7.32, 7.525, 5.371], [8.173, 6.251, 2.708], [4.276, 6.18, 9.742], [1.896, 7.671, 10.889], [9.643, 5.099, 6.975], [6.693, 1.967, 7.246], [1.289, 4.947, 3.411], [3.225, 0.34, 9.274], [1.169, 8.344, 6.308], [10.553, 9.751, 4.398], [8.726, 7.908, 7.771], [8.096, 3.82, 4.516]], "Zr": [[1.144, 2.617, 7.01], [4.424, 9.208, 5.601], [5.47, 4.78, 6.58], [10.413, 9.479, 10.522], [2.256, 9.774, 2.441], [6.093, 4.376, 0.881], [5.496, 8.165, 2.586]]}}, "run_times": ["melt and quench on the learned potential PET-MAD-S 1.6 (with VASP's single points, to correct its pressure), 6 runs (99 to 101 atoms): 5,961 to 8,568 s each on 4 vCPUs (AMD EPYC).", "r²SCAN+rVV10 relaxation in VASP, 6 runs (99 to 101 atoms): 297 to 749 s each on 16 vCPUs (AMD EPYC).", "r²SCAN response to a field in VASP, 4 runs (101 atoms): 741 to 2,112 s each on 16 vCPUs (AMD EPYC, Intel Xeon).", "r²SCAN response to a field in VASP (again, by damped steps, as the Born charges had missed their sum rule), 2 runs (101 atoms): 1,234 to 1,772 s each on 16 vCPUs (AMD EPYC, Intel Xeon).", "r²SCAN+rVV10 force constants in VASP, 4 runs (101 atoms): 522 to 845 s each on 16 vCPUs (AMD EPYC).", "r²SCAN+rVV10 elastic constants in VASP, 6 runs (99 to 101 atoms): 733 to 1,701 s each on 16 vCPUs (AMD EPYC, Intel Xeon).", "HSE06 levels in VASP, 4 runs (101 atoms): 195 to 300 s each on 16 vCPUs (AMD EPYC).", "r²SCAN optical spectrum in VASP, 4 runs (101 atoms): 468 to 738 s each on 16 vCPUs (AMD EPYC)."]}